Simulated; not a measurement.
{"formula": "MnPtS4", "space_group": "C2/m", "property": "refractive index and optical absorption", "method": {"name": "r²SCAN+rVV10 by independent particles, moved to HSE06's gap, without excitons, local fields, phonons or spin–orbit coupling", "program": "dft", "known_error": "We have no test on magnets, and in our tests on 54 other crystals with direct gaps over 1.2 eV, it missed the refractive index measured below the gap by 3% on average."}, "notes": ["In a magnet one shift for all transitions is crude, and those within an ion's own shell, which colour many such crystals, are missing. Local fields would lower the index and the absorption most for light polarised perpendicular to its layers. In our tests on four layered semiconductors, that index less the one within the layers was 0.2 to 0.6 too high, so a large birefringence may be half the real one, and a small one many times too small or of the wrong sign. If p, d or f levels of Pt form a band edge, spin–orbit coupling mixes them, which can brighten a weak or forbidden transition, though not one that parity forbids, and can shrink the spread between polarisations.", "The onsets share the error of HSE06's gap. In our tests on 44 magnetic insulators of 3d metals, HSE06 missed the measured gap, mostly an edge of absorption, by 0.7 eV on average, and was usually too wide.", "The remaining notes are on the crystal's structure and ground state.", "Without a U, the gap in r²SCAN+rVV10 of a compound with moments on an open d shell can be several times too narrow.", "r²SCAN+rVV10 can choose the wrong magnetic order, or give one to a crystal that really has none."], "values": {"refractive_index_at_long_wavelengths": 3.74, "electronic_permittivity": 14.0, "refractive_index_at_589_nm": 4.19, "refractive_index_at_589_nm_by_polarisation": {"along b": 4.45, "at 51° from a": 3.54, "at 23° from c": 4.55}, "birefringence_at_long_wavelengths": 0.663, "birefringence_at_589_nm": 1.0, "abbe_number": null, "onset_of_direct_absorption_at_1_per_μm_eV": 1.18, "onset_above_band_gap_eV": 0.21, "onset_of_direct_absorption_at_10_per_μm_eV": 1.68, "direct_absorption_at_589_nm_per_μm": 54, "efficiency_of_an_ideal_solar_cell_0.5_μm_thick_by_direct_absorption_percent": 25.9}, "structure": {"cell": {"a": 12.449, "b": 3.458, "c": 5.957, "beta": 118.3}, "sites": [["Mn", "2a", 0, 0, 0], ["Pt", "2d", 0, 0.5, 0.5], ["S", "4i", 0.117, 0, 0.4457], ["S", "4i", 0.3829, 0, 0.0453]], "relaxed_in": "r²SCAN+rVV10", "starting_structure": "a calculated one from the Alexandria database"}, "ground_state": {"method": "r²SCAN+rVV10", "program": "dft", "energy_above_hull_meV_per_atom": 28, "magnetic_order": "antiferromagnetic"}, "notes_on_the_results": {"notes": ["Every transition is moved up by 0.37 eV, which makes the least direct gap 1.05 eV, as in HSE06. The band gap in HSE06 is 0.97 eV, and without phonons nothing is absorbed between the two.", "The transition across r²SCAN+rVV10's least direct gap is weak: its Kane energy 2|p|²/m is 0.40 eV, as a mean over polarisations. The first transition at that point whose mean Kane energy is 1 eV or more lies 1.02 eV higher.", "Some polarisation reaches 1 per μm at 1.06 eV, and at 1.43 eV all of them do, a spread of 0.37 eV. The first polarisation lies at 10° from a and the last at 18° from c, 90° apart.", "Up to 8 eV, the mean ε₂, smoothed, has peaks of 20 at 2.1 eV and 15 at 2.7 eV.", "Light of 589 nm lies above the direct gap, so the index there is the real part of a complex one, which we haven't tested and which can change fast with the wavelength. The mean index doesn't rise from 656 nm to 486, where it is 5.06 and 3.91, so it has no Abbe number.", "Sunlight (AM1.5G) offers 49.7 mA/cm² above the band gap of 0.97 eV, of which a film 500 nm thick on a mirror, with no reflection at its front, absorbs 41.4 by direct transitions. With only the radiative loss of a perfect absorber with that gap, a film's efficiency would be 25.9%."]}, "run_times": {"this_property": ["HSE06 single point with band energies (12 atoms, 36 k-points, bands at 8 k-points, spin-polarised): 50 s on 16 vCPUs (AMD EPYC).", "PBEsol+U single point, 6 runs (12 atoms, 24 k-points, spin-polarised): 9 to 15 s each on 4 vCPUs (AMD EPYC), summing to 74 s.", "PBEsol+U search for the lowest filling of the orbitals (12 atoms, 24 k-points, spin-polarised, light settings): 9 s on 4 vCPUs (AMD EPYC).", "HSE06 single point with band energies (12 atoms, 36 k-points, bands at 8 k-points, spin-polarised): 3.2 min on 16 vCPUs (AMD EPYC).", "r²SCAN+rVV10 single point with independent-particle optics, 2 runs (12 atoms, 225 k-points, spin-polarised): 29 s (1 k-point for the optics, 37 empty bands) and 8.3 min (65 empty bands) on 16 vCPUs (AMD EPYC).", "Together these used 3.5 vCPU-hours."]}}